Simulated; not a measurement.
{"property": "XPS core-level shifts at a defect", "host": "wurtzite GaN", "formula": "GaN", "space_group": "P6_3mc", "defect": "Sc on a site of Ga next to an interstitial Be", "symbol": "Sc_Ga–Be_i(+2)", "charge": 2, "series": ["Core-level shifts of Be in wurtzite GaN", "Core-level shifts of Sc in wurtzite GaN", "Core-level shifts of the host's atoms around a guest on a site of Ga next to an interstitial Be in wurtzite GaN"], "method": "Every value is calculated by DFT, and not measured, in the plane-wave PAW program VASP 6.6.1. The cell has 156 sites, on a lattice from r²SCAN in our DFT code, with one mean-value k-point, a cutoff of 410 eV, a finer grid for the density than usual and the PAW files Be_GW, Ga_d_GW, N and Sc_sv. The start is the lowest state of this charge in an earlier search of many sites, shapes and spins, in r²SCAN and HSE06. Its relaxation is in the meta-GGA r²SCAN, as a closed shell. That state's bonds, charges and core levels are used to choose at most three atoms, within 5.5 Å of the defect. On that structure, r²SCAN, the screened hybrid HSE06 and the GGA PBEsol give each one's binding energy as the difference of two total energies (ΔSCF), without and with a whole core hole. Its electron leaves the cell, the valence electrons relax, and the atoms and the other core electrons are held. The hole has no spin, and there is no spin–orbit coupling. Such an energy holds a constant of the PAW file, so only its shift is given, from a reference in the same supercell. Our own code aligns each cell with the perfect one by its far atoms' core levels, and takes out the potential of a charged defect's images, as Kumagai and Oba's point charges (Phys. Rev. B 89, 195205) in the crystal's calculated static permittivity. Bader charges are from critic2, with the smooth valence density summed in the whole density's basins, so they can differ from all-electron ones. The warm-ups start from neutral atoms' density, which in a charged cell draws a harmless warning from VASP's mixer (BRMIX).", "definitions": "A positive shift is to a higher binding energy. It's that between two peaks of one sample, with one Fermi level, in the limit of few defects. A defect that moves the Fermi level also moves all the peaks together, which isn't counted. A charged defect's own potential is counted, with no screening by free carriers or by a nearby defect of the other sign. The initial-state part is from the Kohn–Sham core level in the ground state, and the screening part is the rest, which is negative where the electrons screen the hole better than at the reference. The final state is the one that an SCF with a closed shell reached, and there are no satellites, widths or intensities. Few atoms lie beside a dilute defect, so a shift doesn't show that its peak could be seen. A small v is a vacancy.", "lab_check": "This method missed its lab check, whose mark was a mean miss of 25%. On 36 shifts of a host's atom with one or two known bonds changed, r²SCAN's mean miss was 0.63 eV, or 56% of the measured shifts' mean size (59% in HSE06 and 52% in PBEsol). Of the 34 that were measured at 0.3 eV or more, it gave 33 the right sign and 1 almost no shift, but it gave the smaller shift of Si–H in silicon the wrong sign. All are lines of O, C, Si, Ge or As, so no metal's line was checked, and none was measured at a lone defect in a bulk crystal. They are of the same bond at a surface, at an interface or in a film, where its strain, screening and charge differ. Our shift was too large in 13 of the 14 where our defect was charged (mostly O–H), and too small in 15 of the 22 where it was neutral. On 6 shifts between two forms of a guest, mostly in heavily doped or implanted samples, r²SCAN's mean miss was 2.55 eV (89%), with every sign right. Most of that miss is from two shifts in SiO₂ between forms of opposite charge, which it made about 2.5 times too large.", "known_error": "In our tests in r²SCAN, a cell about twice as large moved 35 shifts at 16 charged defects by a mean 0.02 eV (1.5% of their mean size) and at most 0.08, and 12 shifts at 6 neutral ones by a mean 0.04 eV (6%) and at most 0.15, at a deep defect in silicon. A cutoff of 600 eV with harder PAW files for the light elements moved 20 shifts by a mean 0.01 eV (0.7%). Like atoms' core levels in the perfect cells differ by up to 0.04 eV, and mostly by under 0.01, so a shift of under 0.1 eV means little. Searching 61 defects again, with three times the random moves, found a lower state at 7 of their 183 stable charges (4%).", "notes": ["For Be 1s, r²SCAN's initial-state shifts are rough, and so are its screening parts. The whole shifts aren't affected."], "lines": [{"line": "Be 1s", "atom": "Be1", "which": "the defect's own Be", "neighbours_in_r²SCAN": "3 N at 1.63 to 1.68 Å and 5 Ga at 2.24 to 2.57 Å", "Bader_charge_in_r²SCAN_e": 1.68, "against": "the line of Be_Ga(-1) in the same crystal", "shift_eV": {"r²SCAN": 2.5, "HSE06": 2.6, "PBEsol": 2.41}, "agreement_between_methods": "The three methods agree on the sign. They span 0.19 eV, or 8% of their mean size.", "alignment_and_images_included_in_r²SCAN_eV": 1.08, "reference_sites_in_r²SCAN": [{"neighbours": "4 N at 1.82 to 1.83 Å", "Bader_charge_e": 1.71}]}, {"line": "Sc 2p", "atom": "Sc2", "which": "the defect's own Sc", "neighbours_in_r²SCAN": "4 N at 2.05 to 2.16 Å", "Bader_charge_in_r²SCAN_e": 1.89, "against": "the line of Sc_Ga(0) in the same crystal", "shift_eV": {"r²SCAN": 1.11, "HSE06": 1.14, "PBEsol": 1.07}, "agreement_between_methods": "The three methods agree on the sign. They span 0.07 eV, or 6% of their mean size.", "parts_in_r²SCAN_eV": {"initial_state": 1.16, "screening": -0.05}, "alignment_and_images_included_in_r²SCAN_eV": 0.68, "reference_sites_in_r²SCAN": [{"neighbours": "4 N at 2.06 to 2.07 Å", "Bader_charge_e": 1.87}]}, {"line": "N 1s", "atom": "N3", "which": "the N whose bonds the defect changes most, or one of several such, which is on or near a site of its own, 1.6 Å from the nearest part of the defect", "neighbours_in_r²SCAN": "1 Be at 1.63 Å, 3 Ga at 2.02 to 2.03 Å and 1 Sc at 2.16 Å", "Bader_charge_in_r²SCAN_e": -1.9, "against": "the line of N in the perfect crystal", "shift_eV": {"r²SCAN": 1.15, "HSE06": 1.21, "PBEsol": 1.08}, "agreement_between_methods": "The three methods agree on the sign. They span 0.13 eV, or 11% of their mean size.", "parts_in_r²SCAN_eV": {"initial_state": 1.06, "screening": 0.09}, "alignment_and_images_included_in_r²SCAN_eV": 0.7, "reference_sites_in_r²SCAN": [{"neighbours": "4 Ga at 1.95 Å", "Bader_charge_e": -1.61}]}], "structure_in_r²SCAN": {"shape": "One Be lies between the sites, with 3 N at 1.63 to 1.68 Å and 5 Ga at 2.24 to 2.57 Å. One Sc lies on a 4-fold site of Ga, with 4 N at 2.05 to 2.16 Å. Those two atoms are 3.78 Å apart.", "largest_force_eV_per_Å": 0.02, "triplet_above_the_closed_shell_at_this_structure_and_k_point_eV": 3.12, "nearest_and_most_shifted_atoms": {"columns": "atom, x, y and z (Å from the defect's middle), Bader charge (e), and initial-state shift (eV; Be 1s, Ga 2p, N 1s and Sc 2p) from its own site in the perfect crystal, or for one of the defect's own atoms from its reference", "rows": ["Sc2 -1.599 -0.920 0.411 +1.89 +1.16", "N3 0.199 0.111 -0.208 -1.90 +1.06", "N4 3.015 0.061 -0.160 -1.84 +1.42", "N5 1.560 2.576 -0.161 -1.84 +1.42", "N6 -1.650 -2.883 -0.167 -1.66 +0.23", "N7 -3.325 0.016 -0.170 -1.66 +0.22", "N8 -1.646 -0.949 2.479 -1.65 +0.31", "Ga9 3.312 1.910 0.641 +1.58 +1.35", "Ga10 1.572 -1.126 0.614 +1.57 +1.37", "Ga11 -0.189 1.918 0.613 +1.57 +1.37", "Ga12 3.157 -0.053 -2.198 +1.59 +1.00", "Ga13 1.530 2.758 -2.198 +1.59 +1.00", "Ga14 -0.060 -0.035 -2.216 +1.60 +1.04", "N15 3.127 1.806 -2.745 -1.61 +0.78", "N16 1.542 -0.966 -2.755 -1.61 +0.79"]}, "references": {"Be_Ga(-1)": "One Be lies on a 4-fold site of Ga, with 4 N at 1.82 to 1.83 Å.", "Sc_Ga(0)": "One Sc lies on a 4-fold site of Ga, with 4 N at 2.06 to 2.07 Å."}, "primitive_cell_Å": ["3.1839 0.0000 0.0000", "-1.5920 2.7574 0.0000", "0.0000 0.0000 5.1846"], "supercell_matrix": [[3, -1, 1], [-2, -3, 2], [1, -2, -2]], "nearest_image_Å": 12.6}, "run_times": ["r²SCAN relaxation in VASP, with core levels and a triplet's single point, 3 runs (156 to 157 atoms): 599 to 1,880 s each on 16 vCPUs (AMD EPYC, Intel Xeon).", "r²SCAN relaxation of the perfect cell in VASP, with core levels (156 atoms): 701 s on 16 vCPUs (AMD EPYC).", "r²SCAN single point in VASP, and its Bader charges in critic2, 4 runs (156 to 157 atoms): 527 to 683 s each on 16 vCPUs (AMD EPYC, Intel Xeon).", "r²SCAN single points without a core hole and with each, in VASP, from a semilocal warm-up, 4 runs (156 to 157 atoms): 855 to 3,052 s each on 16 vCPUs (AMD EPYC, Intel Xeon).", "HSE06 single point without a core hole, in VASP, from a semilocal warm-up, 4 runs (156 to 157 atoms): 2,185 to 3,461 s each on 16 vCPUs (AMD EPYC, Intel Xeon).", "HSE06 single point with a core hole, in VASP, from a semilocal warm-up, 6 runs (156 to 157 atoms): 1,786 to 4,526 s each on 16 vCPUs (AMD EPYC, Intel Xeon).", "PBEsol single points without a core hole and with each, in VASP, from a semilocal warm-up, 4 runs (156 to 157 atoms): 486 to 1,414 s each on 16 vCPUs (AMD EPYC, Intel Xeon).", "PBEsol single point without a core hole, in VASP, from a semilocal warm-up (156 atoms): 181 s on 16 vCPUs (Intel Xeon)."]}